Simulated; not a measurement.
{"formula": "Ti2Co2Ni", "space_group": "Cmcm", "property": "plasma frequency and Fermi velocity", "method": {"name": "r²SCAN", "program": "The DFT code and BoltzTraP2 26.3.1", "known_error": "In our tests on 28 metals, its plasma frequencies missed the measured ones by 13% in the median and were mostly too high, most of all in the magnets Fe and FeSn, at 1.7 and 2.6 times the measured."}, "notes": ["BoltzTraP2 interpolated the bands from 351 irreducible k-points. The sums over the Fermi surface are at 300 K, without spin–orbit coupling. The plasma frequency is Drude's, unscreened. All electrons are taken to have one mean free path λ, which isn't calculated. Correlations that make electrons heavier are left out.", "These are the figures of the magnetic order that is given, and can change much with that order.", "The remaining notes are on the crystal's structure and ground state.", "r²SCAN puts the magnetic metals Cr, Fe and Co too low in energy beside many of their compounds, so one that has been made can seem unstable, most of all where that element is among its competing phases.", "r²SCAN can give a metal moments that are too large, or that the real one lacks, and can choose the wrong order."], "values": {"plasma_frequency_eV": 3.29, "rms_fermi_velocity_1e5_m_per_s": 3.09, "resistivity_times_mean_free_path_1e-16_ohm_m2": 15.3, "lowest_plasma_frequency_eV": 1.61, "highest_plasma_frequency_eV": 3.98, "resistivity_times_mean_free_path_along_best_axis_1e-16_ohm_m2": 11.1, "resistivity_times_mean_free_path_along_worst_axis_1e-16_ohm_m2": 53.7, "spin_polarisation_of_current_percent": -9}, "structure": {"cell": {"a": 3.011, "b": 20.699, "c": 4.099}, "sites": [["Ti", "4c", 0, 0.0509, 0.25], ["Ti", "4c", 0, 0.8427, 0.25], ["Co", "4c", 0, 0.2502, 0.25], ["Co", "4c", 0, 0.4464, 0.25], ["Ni", "4c", 0, 0.6477, 0.25]], "relaxed_in": "r²SCAN", "starting_structure": "a calculated one from the Alexandria database"}, "ground_state": {"method": "r²SCAN", "program": "dft", "energy_above_hull_meV_per_atom": 94, "magnetic_order": "ferrimagnetic"}, "notes_on_the_results": {"notes": ["The plasma frequency is 3.98 eV along a, 3.75 along c and 1.61 along b, with a root mean square of 3.29.", "The resistivity times λ is 11.1 × 10⁻¹⁶ Ω m² along a, 11.4 along c and 53.7 along b, with a harmonic mean of 15.3.", "The mean plasma frequency is 2.22 eV for the majority spin and 2.43 eV for the minority spin, which add in squares. In these sums the two spins have 0.17 and 0.39 states per eV and atom, with root-mean-square velocities of 3.80 and 2.73 × 10⁵ m/s. With one relaxation time, the current's spin polarisation is 9%, in favour of the minority spin."]}, "run_times": {"this_property": ["r²SCAN single point with band energies, 3 runs (10 atoms, 800 k-points, spin-polarised): from 28 s (bands at 320 k-points) to 51 s (bands at 351 k-points) on 16 vCPUs, summing to 1.9 min.", "BoltzTraP2, band interpolation and Boltzmann transport, 2 runs (10 atoms): 8 s (14 bands, 112 irreducible k-points) and 10 s (15 bands, 351 irreducible k-points) on 4 vCPUs (AMD EPYC).", "Together these used 32 vCPU-minutes."]}}